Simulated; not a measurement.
{"formula": "MgAl2TiO6", "space_group": "R3", "property": "point defect", "of": {"defect": "O vacancy", "site": ["O", "9b", 0.0552, 0.7004, 0.2782]}, "method": {"name": "DD-RSH-CAM supercell at one k-point, with the atoms held where r²SCAN left them after a search in PBEsol, and corrected for its size", "program": "Our DFT code for the hybrid's energies, with VASP 6.6.1 for the search and the defect's orbitals, our DFT code for the band gap and the permittivities, and pydefect 0.10.1 for the correction", "known_error": "Seven anion vacancies' levels were 0.2 eV from measured ones on average. Those checks against measurement, and any on this hybrid's levels in the notes, took its energies from VASP, and weren't repeated with our DFT code's, which are used here."}, "notes": ["The remaining notes are on the crystal's structure and ground state.", "In a wide-gap oxide of Ti, V, Nb, Ta, Mo or W, the gap in r²SCAN is typically 0 to 15% below the measured edge of absorption, by our tests."], "caution": "Some of these results are doubtful; see the notes after them.", "structure": {"cell": {"a": 4.918, "c": 13.263}, "sites": [["Mg", "3a", 0, 0, 0], ["Al", "3a", 0, 0, 0.2132], ["Al", "3a", 0, 0, 0.7088], ["Ti", "3a", 0, 0, 0.5036], ["O", "9b", 0.03, 0.3474, 0.7814], ["O", "9b", 0.0552, 0.7004, 0.2782]], "relaxed_in": "r²SCAN", "starting_structure": "a calculated one from the Alexandria database"}, "values": {"host_band_gap_eV": 7.06, "stable_charges": [2, 1, 0], "further_charges_may_be_stable": true, "transition_levels": [{"charges": "+2/+1", "above_valence_band_eV": 4.52, "below_conduction_band_eV": 2.54}, {"charges": "+1/0", "above_valence_band_eV": 5.11, "below_conduction_band_eV": 1.95}]}, "ground_state": {"method": "r²SCAN", "program": "our DFT code", "energy_above_hull_meV_per_atom": 46, "magnetic_order": "none"}, "notes_on_the_results": {"notes": ["Charges from +2 to 0 were calculated, in a supercell of 80 atoms whose images lie 9.8 Å apart. There, at one mean-value k-point, away from Γ, VASP relaxed seven defect structures with PBEsol, and then, with r²SCAN, the best at each charge that the defect held. A relaxation stops, often at its first step in the second functional, once it is predicted to gain under 4 meV more in the first or 8 meV in the second, and that gain is counted. One that runs out of steps may have up to 50 meV left. The size correction (after Kumagai and Oba) uses a static permittivity of 13.8 to 15.0 by axis. Of two sites it is on the one that is lowest at a charge of +2, by 0.34 eV in PBEsol. Its other charges were started only there, and on another site its levels may differ.", "VASP then ran DD-RSH-CAM on three of the defect's structures and on the perfect cell, with the atoms held. Those are the states that were stable in r²SCAN or might become so, and the hybrid hasn't tested any other charge. The valence-band top is the perfect cell's highest level, moved by r²SCAN's step from its k-point to the true top, and the gap of 7.1 eV is DD-RSH-CAM's by our DFT code. DD-RSH-CAM's share of exact exchange falls from 100% at short range to 26% at long range, which is the inverse of the crystal's electronic permittivity, and is half way between at 0.3 Å. Where a band edge is made of d levels whose shell isn't full, DD-RSH-CAM's gap can be far too wide: by 1 to 3 eV in the monoxides from MnO to NiO (Liu et al., 2020, J. Phys.: Condens. Matter 32, 015502). In our tests it is 0.7 eV too wide in TiO₂, whose shell is empty, and in LiCoO₂, whose cobalt has no moment, it is 6.5 eV where HSE06 gives 4.2. Our DFT code then ran each of VASP's DD-RSH-CAM supercells again, with its own PAW files, starting from VASP's spins, and sought no other spin. The hybrid's energies and forces, the potentials for its size corrections and the perfect cell's levels are all our DFT code's. VASP's runs give only the shapes and heights of the defect's orbitals, which decide whether a state counts, and the atoms' shares of the spin.", "As the Fermi level rises through the gap, the defect's charge goes from +2 to +1, then 0. (+2/+1) lies 4.52 eV above the valence-band top and 2.54 eV below the conduction-band bottom. (+1/0) lies 5.11 eV above the valence-band top and 1.95 eV below the conduction-band bottom. No negative state was found to be stable in the gap.", "Counting from the valence-band top, the study from r²SCAN's energies, in HSE06's gap of 5.2 eV, has (+2/+1) at 3.43 eV; (+1/0) at 4.01 eV. That puts (+2/+1) 1.81 eV and (+1/0) 1.23 eV below HSE06's conduction-band bottom.", "At a charge of +2, its 2 nearest Al (at first 1.84 to 1.95 Å away) move about 0.25 Å outwards, its nearest Mg (at first 2.00 Å away) moves about 0.2 Å outwards, and its nearest Ti (at first 2.04 Å away) moves about 0.15 Å outwards. At a charge of +1, with one unpaired electron and 66% of the atoms' spin on one Ti, its 2 nearest Al (at first 1.84 to 1.95 Å away) move about 0.2 Å outwards, its nearest Mg (at first 2.00 Å away) moves about 0.1 Å outwards, and its nearest Ti (at first 2.04 Å away) moves about 0.05 Å outwards. At a charge of 0, its 2 nearest Al (at first 1.84 to 1.95 Å away) move about 0.05 Å outwards, its nearest Mg (at first 2.00 Å away) moves about 0.05 Å inwards, and its nearest Ti (at first 2.04 Å away) moves about 0.05 Å inwards.", "At a charge of +2, DD-RSH-CAM leaves a force of 0.7 eV/Å, net of any in the perfect cell, on an atom, so that state might gain up to some tenths of an eV by relaxing.", "No run was made at a negative charge, since the search stops where PBEsol shows no level of the defect's own for more electrons, so such a state isn't ruled out."]}, "run_times": {"this_property": ["Our DFT code, r²SCAN DFPT permittivity and Born charges with their ground state (10 atoms, 100 k-points, further k-points of its own for the field's response): 14 s on 16 vCPUs (Intel Xeon).", "Our DFT code, RPA@r²SCAN dielectric matrix at one q-point with its ground state (10 atoms, 9 k-points, 831 empty bands, 150 eV screening cutoff): 39 s on 4 vCPUs (Intel Xeon).", "Our DFT code, DD-RSH-CAM single point (10 atoms, 4×4×4 k-mesh): 17 s on 16 vCPUs (Intel Xeon).", "Our DFT code, DD-RSH-CAM's screened stand-in single point with band energies (10 atoms, 4×4×4 k-mesh, bands at 2 k-points): 52 s on 16 vCPUs (Intel Xeon).", "Our DFT code, r²SCAN single point (10 atoms, 100 k-points): 6 s on 4 vCPUs (Intel Xeon).", "Our DFT code, HSE06 single point with band energies (10 atoms, 4×4×4 k-mesh, bands at 2 k-points): 18 s on 16 vCPUs (Intel Xeon).", "Our DFT code, r²SCAN single point with band energies (10 atoms, 6×6×6 k-mesh, bands at 4 k-points): 11 s on 4 vCPUs (Intel Xeon).", "Our DFT code, r²SCAN DFPT Γ-point phonons, permittivity and Born charges with their ground state (10 atoms, 100 k-points, further k-points of its own for the field's response): 15 s on 16 vCPUs (Intel Xeon).", "pydefect, finite-size charge corrections, 11 runs: 1 to 3 s each on 4 vCPUs, summing to 24 s.", "Our DFT code, DD-RSH-CAM single point of a supercell, 4 runs (1 k-point): from 2.4 min (80 atoms) to 11 min (79 atoms, spin-polarised) on 4 vCPUs (Intel Xeon), summing to 24 min.", "Its runs, timed or not, include those on the perfect crystal, and the semilocal search for the defect's structures."]}}